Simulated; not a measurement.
{"material": "HfSSe (S–Hf–Se from the bottom) on GaSe, parallel", "series": ["One layer on GaSe, parallel, on a common lattice: the upper layer changes", "HfSSe (S–Hf–Se from the bottom) on one layer, parallel, on a common lattice: the lower layer changes"], "method": "Plane-wave PAW DFT in VASP, with static nuclei and a dipole correction, for a free-standing stack. It's relaxed in r²SCAN+rVV10 at 480 eV and 12×12 k-points, and again in each of rev-vdW-DF2, optB86b-vdW and LDA, on that method's own lattice. The layers are strained to one lattice, at which their tensions cancel, so there is no moiré. HSE06-D3(BJ) gives single points on the r²SCAN+rVV10 structures, at 350 eV and 9×9 k-points. Levels are generalised Kohn–Sham ones, on the mesh and the lines of symmetry, or for HSE06 on its mesh and at the main method's edges and valleys. Spin–orbit coupling is left out unless it's named, and starts with spin were tried in r²SCAN+rVV10. Each layer's type of structure is assumed, and it may never have been made in that form. The whole upper layer is shifted along the cell's long diagonal, and at each shift only its mean place in the plane is held. Each stacking keeps its symmetry, which in the hollows is threefold. Barriers and stresses are read from a Fourier series through those energies and slopes. Real bilayers switch by moving their walls, so the barrier gives no coercive field. The FFT grids are set by hand, so that compared runs share them, and VASP warns wherever one is under its accurate size.", "definitions": "In the eclipsed stacking the facing anions lie over each other, and the hollow ones are a third and two thirds of the cell's long diagonal from it. A stacking's letters are its planes' sites from the bottom, with capitals for the anions and a space between layers. Two layers are parallel if the sites run the same way from the first plane of each to its second. The binding energy is against the layers alone on the same lattice, per area of one interface, and a spacing is between the facing planes of atoms. The potential's step is the electrostatic potential in the vacuum above less that below, and so is positive where the dipole points up. An electron's vacuum level is that much higher below than above. The polarisation is the dipole per area, which is ε₀ times the step. The moved electrons are those that cross the middle of a gap as the layers are put together.", "known_errors": ["Against measurements, r²SCAN+rVV10's mean absolute error, as a share of their mean, is 16% for the steps of BN's and four dichalcogenides' parallel stacks of 2 to 6 layers (chiefly Wang et al., arXiv:2108.07659, and Cao et al., arXiv:2407.20303; 14 values, mostly too low; 18% in changes between like cases, with 13 of 16 the right way; mark met); 2.8% for a BN bilayer's steps up to 1.7 GPa (arXiv:2609.30491; 5 values, mostly too high; 13% in changes between like cases, with 10 of 10 the right way; mark met); 6% for the splittings at K between the layers of WSe₂ (2 values; 36% in changes between like cases, with 1 of 1 the right way; mark met); 7% for bilayers' shear modes (10 values, mostly too low; 29% in changes between like cases, with 4 of 4 the right way; mark met); 6% for their breathing modes (7 values, mostly too low; 48% in changes between like cases, with 5 of 5 the right way; mark met); 51% for a shear wall's width in WS₂ (Weston et al., arXiv:1911.12664, who don't define it; 1 value, too high; mark missed); 0.3% for hexagonal layers' lattice constants, against their bulk crystals' (11 values, mostly too high; 2.2% in changes between like cases, with 53 of 53 the right way; mark met); 1.6% for the distances between layers' middles, against their bulk crystals' (13 values, mostly too high; 3.4% in changes between like cases, with 67 of 67 the right way; mark met). The marks are our own, and were set beforehand.", "Barriers and binding energies weren't checked against measurements. In an early sample of these bilayers, the bridge's energy differs from the RPA's by 6% (40 cases, and 30% at worst) in r²SCAN+rVV10, and by 77% (40 cases, mostly above, and 124% at worst) in HSE06-D3(BJ). Neither the RPA nor HSE06-D3(BJ) has its own spacings, on which that energy depends steeply.", "The LDA has no long-range dispersion. Its binding energies in an early sample of bilayers differ from r²SCAN+rVV10's by 34% (144 cases, mostly below, and 50% at worst).", "In an early sample, Quantum ESPRESSO differs from VASP by 7% (47 cases, mostly below, and at worst −9.9 against +1.9 mV) in the step, and 11% (56 cases, mostly below, and 18% at worst) in the bridge's energy. Each such percentage is the sum of the differences' sizes over the sum of the values'. A later case can differ by more than the sample's worst.", "A Janus layer's own step differs between the codes through Quantum ESPRESSO's potentials, which were made for PBE. In one MoSSe layer its step is 11% under VASP's with PseudoDojo's and 5% over with SG15's, while harder potentials move VASP's by under 2%.", "Band edges and gaps weren't checked against measurements. These methods' gaps, HSE06's included, are usually under a free layer's quasiparticle gap."], "layers_from_the_bottom": [{"layer": "GaSe", "structure": "of GaSe's type", "r²SCAN+rVV10": {"own_lattice_constant_A": 3.751, "strain_percent": -0.84, "size_of_its_own_step_V": 0.0}}, {"layer": "HfSSe (S–Hf–Se from the bottom)", "structure": "octahedral (T)", "r²SCAN+rVV10": {"own_lattice_constant_A": 3.687, "strain_percent": 0.89, "size_of_its_own_step_V": 0.071}}], "symmetry": "The two hollow stackings aren't related by symmetry, so they can differ in energy, and their dipoles needn't be opposite.", "lattice_constant_A": {"r²SCAN+rVV10": 3.72, "rev-vdW-DF2": 3.728, "optB86b-vdW": 3.72, "LDA": 3.663}, "binding_energy_in_the_lower_hollow_meV_per_A2": {"r²SCAN+rVV10": 15.95, "LDA": 10.36}, "stackings": {"first hollow": {"sites": "AbbA BcA", "spacing_A": {"r²SCAN+rVV10": 3.177, "rev-vdW-DF2": 3.107, "optB86b-vdW": 3.106, "LDA": 2.972}, "potential's_step_mV": {"r²SCAN+rVV10": -76.9, "rev-vdW-DF2": -55.9, "optB86b-vdW": -49.8, "LDA": -98.8, "HSE06-D3(BJ)": -49.2}, "upward_force_left_on_the_upper_layer_eV_per_A_per_cell": {"HSE06-D3(BJ)": -0.094}, "electrons_moved_up_1e12_per_cm2": {"r²SCAN+rVV10": [0.44]}, "shear_mode_of_rigid_layers_per_cm": {"r²SCAN+rVV10": 13.4, "rev-vdW-DF2": 13.4, "optB86b-vdW": 13.5, "LDA": 14.2}, "breathing_mode_of_rigid_layers_per_cm": {"r²SCAN+rVV10": 26.9, "rev-vdW-DF2": 27.5, "optB86b-vdW": 27.5, "LDA": 29.1}, "gap_eV": {"r²SCAN+rVV10": 1.071, "rev-vdW-DF2": 0.82, "rev-vdW-DF2 with spin–orbit coupling": 0.722, "optB86b-vdW": 0.824, "LDA": 0.643, "HSE06": 1.483}, "valence_and_conduction_edges_against_the_vacuum_above_eV": {"r²SCAN+rVV10": [-6.081, -5.01], "rev-vdW-DF2": [-6.016, -5.196], "rev-vdW-DF2 with spin–orbit coupling": [-5.914, -5.192], "optB86b-vdW": [-5.979, -5.154], "LDA": [-5.965, -5.322], "HSE06": [-6.314, -4.831]}, "their_places": {"r²SCAN+rVV10": ["0.17 of the way from Γ to K, with 88% and 12% on the layers from the bottom", "M, with 1% and 99% on the layers from the bottom"], "rev-vdW-DF2 with spin–orbit coupling": ["Γ, with 2% and 98% on the layers from the bottom", "M, with 1% and 99% on the layers from the bottom"], "HSE06": ["0.17 of the way from Γ to K, with 88% and 12% on the layers from the bottom", "M, with 0% and 100% on the layers from the bottom"]}}, "second hollow": {"sites": "AbbA CaB", "energy_over_the_first_hollow_meV_per_cell": {"r²SCAN+rVV10": 11.91, "optB86b-vdW": 13.3, "LDA": 20.24, "HSE06-D3(BJ)": 14.18}, "spacing_A": {"r²SCAN+rVV10": 3.238, "rev-vdW-DF2": 3.163, "optB86b-vdW": 3.165, "LDA": 3.064}, "potential's_step_mV": {"r²SCAN+rVV10": -47.0, "rev-vdW-DF2": -13.8, "optB86b-vdW": -6.6, "LDA": -35.3, "HSE06-D3(BJ)": -29.0}, "upward_force_left_on_the_upper_layer_eV_per_A_per_cell": {"HSE06-D3(BJ)": -0.095}, "electrons_moved_up_1e12_per_cm2": {"r²SCAN+rVV10": [-0.47]}, "shear_mode_of_rigid_layers_per_cm": {"r²SCAN+rVV10": 10.9, "rev-vdW-DF2": 10.7, "optB86b-vdW": 10.8, "LDA": 9.6}, "breathing_mode_of_rigid_layers_per_cm": {"r²SCAN+rVV10": 25.3, "rev-vdW-DF2": 25.9, "optB86b-vdW": 26.0, "LDA": 25.5}, "gap_eV": {"r²SCAN+rVV10": 1.05, "rev-vdW-DF2": 0.786, "rev-vdW-DF2 with spin–orbit coupling": 0.718, "optB86b-vdW": 0.791, "LDA": 0.637, "HSE06": 1.472}, "valence_and_conduction_edges_against_the_vacuum_above_eV": {"r²SCAN+rVV10": [-6.06, -5.01], "rev-vdW-DF2": [-5.982, -5.196], "rev-vdW-DF2 with spin–orbit coupling": [-5.91, -5.192], "optB86b-vdW": [-5.945, -5.154], "LDA": [-5.956, -5.319], "HSE06": [-6.303, -4.83]}, "their_places": {"r²SCAN+rVV10": ["0.17 of the way from Γ to K, with 88% and 12% on the layers from the bottom", "M, with 1% and 99% on the layers from the bottom"], "rev-vdW-DF2 with spin–orbit coupling": ["Γ, with 2% and 98% on the layers from the bottom", "M, with 1% and 99% on the layers from the bottom"], "HSE06": ["0.17 of the way from Γ to K, with 89% and 11% on the layers from the bottom", "M, with 0% and 100% on the layers from the bottom"]}}, "bridge": {"sites": "midway between the hollows", "energy_over_the_first_hollow_meV_per_cell": {"r²SCAN+rVV10": 18.48, "LDA": 21.51, "HSE06-D3(BJ)": 26.27}, "spacing_A": {"r²SCAN+rVV10": 3.298, "LDA": 3.113}, "potential's_step_mV": {"r²SCAN+rVV10": -80.3, "LDA": -100.0, "HSE06-D3(BJ)": -53.7}, "upward_force_left_on_the_upper_layer_eV_per_A_per_cell": {"HSE06-D3(BJ)": -0.091}}, "eclipsed": {"sites": "AbbA AbC", "energy_over_the_first_hollow_meV_per_cell": {"r²SCAN+rVV10": 69.17, "optB86b-vdW": 69.16, "LDA": 59.06, "HSE06-D3(BJ)": 107.16}, "spacing_A": {"r²SCAN+rVV10": 3.761, "rev-vdW-DF2": 3.656, "optB86b-vdW": 3.652, "LDA": 3.563}, "potential's_step_mV": {"r²SCAN+rVV10": -155.7, "rev-vdW-DF2": -160.7, "optB86b-vdW": -150.9, "LDA": -237.2, "HSE06-D3(BJ)": -116.6}, "upward_force_left_on_the_upper_layer_eV_per_A_per_cell": {"HSE06-D3(BJ)": -0.085}}}, "sliding_between_the_hollows": {"change_in_the_step_from_the_first_to_the_second_mV": {"r²SCAN+rVV10": 29.9, "rev-vdW-DF2": 42.1, "optB86b-vdW": 43.2, "LDA": 63.4, "HSE06-D3(BJ)": 20.2}, "half_the_change_in_polarisation_pC_per_m": {"r²SCAN+rVV10": 0.133, "rev-vdW-DF2": 0.186, "optB86b-vdW": 0.191, "LDA": 0.281, "HSE06-D3(BJ)": 0.089}, "methods_agree_on_that_change's_sign": "yes", "methods_agree_on_the_lower_hollow": "yes", "barrier_from_the_lower_hollow_meV_per_cell": {"r²SCAN+rVV10": 19.14, "LDA": 23.82}, "barrier_from_the_lower_hollow_meV_per_A2": {"r²SCAN+rVV10": 1.597, "LDA": 2.05}, "barrier_from_the_higher_hollow_meV_per_cell": {"r²SCAN+rVV10": 7.22, "LDA": 3.58}, "largest_shear_stress_out_of_the_lower_hollow_MPa": {"r²SCAN+rVV10": 332.0, "optB86b-vdW": 336.0, "LDA": 382.0}}, "r²SCAN+rVV10_along_the_long_diagonal": {"shift_from_the_eclipsed_stacking_A": [0.0, 1.074, 2.147, 2.684, 3.221, 3.758, 4.295, 5.369], "energy_meV_per_cell": [69.17, 43.19, 0.0, 9.06, 18.48, 16.96, 11.91, 45.48], "spacing_A": [3.761, 3.505, 3.177, 3.235, 3.298, 3.281, 3.238, 3.523], "potential's_step_mV": [-155.7, -130.9, -76.9, -83.4, -80.3, -61.7, -47.0, -120.6]}, "r²SCAN+rVV10_structure_in_the_first_hollow": {"cell_A": [[3.2212, -1.8598, 0.0], [3.2212, 1.8598, 0.0], [0.0, 0.0, 25.0]], "fractional_positions": {"Se": "0.0000 0.0000 0.2821; 0.0000 0.0000 0.4735; 0.0000 0.0000 0.7192", "Ga": "0.3333 0.3333 0.3292; 0.3333 0.3333 0.4264", "S": "0.3333 0.3333 0.6006", "Hf": "0.6667 0.6667 0.6555"}}, "run_times": ["r²SCAN+rVV10 relaxation in VASP, 10 runs (3 to 4 atoms): 138 to 407 s each on 8 vCPUs (AMD EPYC, Intel Xeon).", "r²SCAN+rVV10 relaxation in VASP, 10 runs (4 to 7 atoms): 359 to 1,112 s each on 16 vCPUs (AMD EPYC, Intel Xeon).", "r²SCAN+rVV10 single point and bands in VASP, 2 runs (7 atoms): 312 to 315 s each on 32 vCPUs (AMD EPYC).", "r²SCAN+rVV10 single points in VASP, 2 runs (7 atoms): 961 to 2,064 s each on 16 vCPUs (AMD EPYC, Intel Xeon).", "rev-vdW-DF2 relaxation in VASP, 13 runs (3 to 7 atoms): 61 to 689 s each on 8 vCPUs (AMD EPYC, Intel Xeon).", "rev-vdW-DF2 relaxation in VASP, 5 runs (7 atoms): 428 to 1,091 s each on 16 vCPUs (AMD EPYC, Intel Xeon).", "rev-vdW-DF2 single point and bands in VASP, 2 runs (7 atoms): 147 to 269 s each on 16 vCPUs (AMD EPYC).", "rev-vdW-DF2 single point and bands with spin–orbit coupling in VASP, 2 runs (7 atoms): 823 to 1,082 s each on 32 vCPUs (AMD EPYC).", "rev-vdW-DF2 single points in VASP, 2 runs (7 atoms): 653 to 771 s each on 8 vCPUs (AMD EPYC).", "optB86b-vdW relaxation in VASP, 13 runs (3 to 7 atoms): 65 to 1,026 s each on 8 vCPUs (AMD EPYC, Intel Xeon).", "optB86b-vdW relaxation in VASP, 5 runs (7 atoms): 594 to 1,098 s each on 16 vCPUs (AMD EPYC).", "optB86b-vdW single point and bands in VASP, 2 runs (7 atoms): 171 to 174 s each on 16 vCPUs (AMD EPYC).", "optB86b-vdW single points in VASP, 2 runs (7 atoms): 772 to 1,043 s each on 8 vCPUs (AMD EPYC, Intel Xeon).", "LDA relaxation in VASP, 13 runs (3 to 7 atoms): 34 to 352 s each on 8 vCPUs (AMD EPYC, Intel Xeon).", "LDA relaxation in VASP, 5 runs (7 atoms): 363 to 1,074 s each on 16 vCPUs (AMD EPYC, Intel Xeon).", "LDA single point and bands in VASP, 2 runs (7 atoms): 209 to 280 s each on 16 vCPUs (AMD EPYC).", "LDA single points in VASP, 2 runs (7 atoms): 442 to 580 s each on 8 vCPUs (AMD EPYC, Intel Xeon).", "HSE06-D3(BJ) single point in VASP, 4 runs (7 atoms): 1,651 to 3,374 s each on 32 vCPUs (AMD EPYC, Intel Xeon).", "r²SCAN+rVV10 single points with spin in VASP, 2 runs (7 atoms): 488 to 1,132 s each on 16 vCPUs (Intel Xeon).", "r²SCAN+rVV10 single points of the layers, together and alone, in VASP, 2 runs (7 atoms): 261 to 331 s each on 16 vCPUs (AMD EPYC).", "r²SCAN+rVV10 relaxation in VASP (7 atoms): 422 s on 32 vCPUs (AMD EPYC)."]}